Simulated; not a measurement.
{"formula": "RhSnS", "space_group": "P2_1/c", "property": "self-trapping of a carrier as a small polaron", "of": {"carrier": "hole"}, "method": {"name": "r²SCAN supercell at one k-point, searched from several distortions in PBEsol, with the carrier's self-interaction avoided by taking its energy from an orbital of the distorted, neutral cell and its forces from a run with a twentieth of it", "program": "VASP 6.6.1, with our DFT code for the permittivities", "known_error": "In 34 cases in oxides and halides, of which only three were free holes, it agreed with measurement on whether a carrier traps itself."}, "notes": ["A starting distortion around a single atom was calculated for Rh, Sn and S. Much of the valence-band top lies on Rh.", "The values leave out spin–orbit coupling."], "caution": "The crystal's structure or ground state is in some doubt; see the notes after the results.", "structure": {"cell": {"a": 6.234, "b": 6.208, "c": 6.264, "beta": 111.93}, "sites": [["Rh", "4e", 0.2024, 0.0128, 0.1945], ["Sn", "4e", 0.3516, 0.6319, 0.1272], ["S", "4e", 0.1499, 0.1313, 0.8186]], "relaxed_in": "r²SCAN", "starting_structure": "a calculated one from the Alexandria database"}, "values": {"trapping_energy_eV": 0.0}, "ground_state": {"method": "r²SCAN", "program": "our DFT code", "energy_above_hull_meV_per_atom": 0, "magnetic_order": "none"}, "notes_on_the_results": {"notes": ["The supercell has 72 atoms, and its images lie 11.7 Å apart. In that cell, at one mean-value k-point, away from Γ, VASP relaxed six starting distortions with PBEsol, in which none bound the hole, and then the likeliest of them with r²SCAN. In r²SCAN, at that k-point, the undistorted cell's highest filled orbital is 58% on Rh, 22% on S and 20% on Sn, counting only what lies within spheres about the atoms.", "No self-trapped hole was found. From the likeliest starting structure it spread too far to count as localised in both functionals, even when the forces that it exerts on the atoms were artificially increased. So the trapping energy is given as 0. A large polaron, wider than the cell, isn't ruled out.", "The remaining notes are on the crystal's structure and ground state.", "In r²SCAN, a gap as narrow as this crystal's is often half the real one, or less."]}, "run_times": {"this_property": ["Our DFT code, r²SCAN single point (12 atoms, 40 k-points): 14 s on 4 vCPUs (Intel Xeon Platinum 8175M).", "Our DFT code, r²SCAN DFPT Γ-point phonons, permittivity and Born charges with their ground state (12 atoms, 180 k-points, 8×8×8 k-mesh for the density and further k-points of its own for the field's response): 4.0 min on 16 vCPUs (AMD EPYC)."]}}